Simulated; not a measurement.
{"formula": "Ba2CaCrN4", "space_group": "Pmmn", "property": "refractive index and optical absorption", "method": {"name": "r²SCAN by independent particles, moved to HSE06's gap, without excitons, local fields, phonons or spin–orbit coupling", "program": "dft", "known_error": "In our tests on 54 crystals with direct gaps over 1.2 eV, it missed the refractive index measured below the gap by 3% on average, while Abbe numbers were about a quarter too high, and absorption near the edge was often only half the measured."}, "notes": ["The onsets share the error of HSE06's gap. In our tests on eight compounds of Cr, Fe, Co or Ni without moments, HSE06's gap was always wider than the measured one, by 0.5 to 2.3 eV, about as much as it lay above plain r²SCAN's.", "Coordinates of k are in the reciprocal axes of the conventional cell."], "caution": "Some of these results are doubtful; see the notes after them.", "values": {"refractive_index_at_long_wavelengths": 2.48, "electronic_permittivity": 6.17, "refractive_index_at_589_nm": 2.71, "refractive_index_at_589_nm_by_polarisation": {"along a": 2.7, "along b": 2.77, "along c": 2.67}, "birefringence_at_long_wavelengths": 0.07, "birefringence_at_589_nm": 0.105, "abbe_number": null, "onset_of_direct_absorption_at_1_per_μm_eV": 2.43, "onset_above_band_gap_eV": 0.63, "onset_of_direct_absorption_at_10_per_μm_eV": 2.91, "direct_absorption_at_589_nm_per_μm": 0.78, "efficiency_of_an_ideal_solar_cell_0.5_μm_thick_by_direct_absorption_percent": 14.8}, "structure": {"origin_choice": 2, "cell": {"a": 5.958, "b": 7.669, "c": 6.284}, "sites": [["Ba", "4e", 0.25, 0.0046, 0.231], ["Ca", "2a", 0.25, 0.25, 0.7653], ["Cr", "2b", 0.25, 0.75, 0.8057], ["N", "4e", 0.25, 0.5574, 0.6605], ["N", "4f", 0.5172, 0.25, 0.024]], "relaxed_in": "r²SCAN", "starting_structure": "a calculated one from the Alexandria database"}, "ground_state": {"method": "r²SCAN", "program": "dft", "energy_above_hull_meV_per_atom": 96, "magnetic_order": "none"}, "notes_on_the_results": {"notes": ["Every transition is moved up by 0.74 eV, which makes the least direct gap 1.93 eV, as in HSE06. The band gap in HSE06 is 1.80 eV, and without phonons nothing is absorbed between the two.", "The transition across r²SCAN's least direct gap, at a point near k = (0, 0, 0.26), is weak: its Kane energy 2|p|²/m is 0.05 eV, as a mean over polarisations (0.00 along a, 0.14 along b and 0.00 along c). The first transition at that point whose mean Kane energy is 1 eV or more lies 2.15 eV higher.", "Direct absorption that is under 1 per μm, but can still matter in a thick piece, begins at the least direct gap of 1.93 eV.", "Some polarisation reaches 1 per μm at 1.96 eV, and at 2.70 eV all of them do, a spread of 0.73 eV. By axis, it is first reached at 2.61 eV along a, 1.96 eV along b and 2.70 eV along c. In between, the strongest absorption falls back to 1.8 per μm, at 2.30 eV.", "Up to 9 eV, the mean ε₂, smoothed by 0.1 eV, has peaks of 6.2 at 3.5 eV, 6.3 at 4.6 eV and 8.3 at 6.8 eV.", "Light of 589 nm lies above the direct gap, so the index there is the real part of a complex one, which we haven't tested and which can change fast with the wavelength. The mean index rises by 0.2416 from 656 to 486 nm, for an Abbe number of 7.1, which doesn't count, since the crystal absorbs at or near those wavelengths.", "Sunlight (AM1.5G) offers 19.7 mA/cm² above the band gap of 1.80 eV, of which a film 500 nm thick on a mirror, with no reflection at its front, absorbs 10.9 by direct transitions. With only the radiative loss of a perfect absorber with that gap, a film's efficiency would be 14.8%.", "The remaining notes are on the crystal's structure and ground state.", "At its size, the gap in r²SCAN is typically 20 to 40% too narrow, by our tests, and can be under half the real one."]}, "run_times": {"this_property": ["HSE06 single point (16 atoms, 64 k-points): 16 s on 16 vCPUs (AMD EPYC).", "r²SCAN single point with independent-particle optics (16 atoms, 72 k-points, 36-point k-mesh for the optics, 162 bands, k·p interpolation between the k-points): 69 s on 4 vCPUs (AMD EPYC).", "r²SCAN single point with independent-particle optics (16 atoms, 72 k-points, 1 k-point for the optics, 63 empty bands): 29 s on 4 vCPUs (AMD EPYC).", "Together these used 11 vCPU-minutes."]}}